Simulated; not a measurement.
{"formula": "InCl3", "space_group": "C2/m", "property": "Bader charges", "method": {"name": "r²SCAN+rVV10, with Bader's analysis of the density", "program": "our DFT code", "known_error": "In our tests on over 100 crystals, our DFT code's and VASP's mean charges of an element differed by 0.01 e in the median, and by about 0.3 e at most, in perchlorates, where our DFT code's match a calculation with all the electrons."}, "notes": ["A Bader charge is not an oxidation state: in a salt it's usually smaller, and in an alloy it also counts how the atoms share the space.", "Our own script averages the atoms' charges, and gives any maximum of the density on a bond between two like atoms of a non-metal or metalloid to those atoms.", "The remaining notes are on the crystal's structure and ground state.", "The gap of a halide in r²SCAN+rVV10 is typically 25 to 35% too narrow, by our tests."], "values": {"mean_charges_e": {"In": 1.74, "Cl": -0.58}, "mean_basin_volumes_Å3": {"In": 13.5, "Cl": 30.4}}, "structure": {"cell": {"a": 6.413, "b": 11.092, "c": 6.277, "beta": 109.52}, "sites": [["In", "4g", 0, 0.1664, 0], ["Cl", "4i", 0.2269, 0, 0.2457], ["Cl", "8j", 0.2458, 0.1751, 0.758]], "relaxed_in": "r²SCAN+rVV10", "starting_structure": "a calculated one from the Materials Cloud three-dimensional crystals database, as copied in the data set Massive Atomic Diversity"}, "ground_state": {"method": "r²SCAN+rVV10", "program": "our DFT code", "energy_above_hull_meV_per_atom": 0, "magnetic_order": "none"}, "run_times": {"this_property": ["Our DFT code, r²SCAN+rVV10 single point with Bader charges (8 atoms, 192 k-points): 17 s on 4 vCPUs (AMD EPYC)."]}}